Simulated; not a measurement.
{"formula": "Na2Tl3RhF9", "space_group": "P-3m1", "property": "magnetic ground state among collinear orders", "method": {"name": "r²SCAN", "program": "dft", "known_error": "On insulators without a U in our tests, it told rightly whether a magnet has a net moment or is an antiferromagnet in 124 of 135, missed measured ordered moments by 0.4 μB on average, and gave an order to 9 of 22 that really have none. Its competing phases and elements may have used any of our builds. Put on one zero, their energies agreed within 0.13 meV per atom in nine of ten, but about one magnetic run in fifty ended in another state."}, "notes": ["The moments are spins alone, and a site's is that within a sphere whose radius is about 0.4 of its atom's shortest bond. That holds only a third to three quarters of a 4d or 5d ion's spin.", "A label such as F2 counts that element's sites, in the structure's order.", "The values with spin–orbit coupling rest on a further run, with no atom moved and the spins started along c. All the others leave it out.", "The magnetic orders were compared without spin–orbit coupling, which is strong on Rh, and can change which is lowest."], "caution": "Some of these results are doubtful; see the notes after them.", "values": {"magnetic_order": "antiferromagnetic", "kind_of_order_is_decided_in_this_method": true, "net_moment_μB_per_formula_unit": 0.0, "site_moments_μB": {"Rh": [0.47, -0.47], "F2": [0.06, -0.06, 0.0]}, "with_spin_orbit": {"sizes_of_spin_moments_μB": {"Rh": 0.45}}, "without_it_on_the_same_k_points": {"sizes_of_spin_moments_μB": {"Rh": 0.47}}, "list_of_orders": [{"order": "the ground state's order (spins opposed in 2/3 of the Rh–Rh pairs at 6.07 Å and all at 7.41 Å)", "energy_meV_per_magnetic_atom": -6.5}, {"order": "spins opposed in 2/3 of the Rh–Rh pairs at 6.07 Å and none at 7.41 Å", "energy_meV_per_magnetic_atom": -3.6}, {"order": "parallel spins", "energy_meV_per_magnetic_atom": 0}, {"order": "spins opposed in none of the Rh–Rh pairs at 6.07 Å and all at 7.41 Å", "energy_meV_per_magnetic_atom": 3.8}]}, "structure": {"cell": {"a": 6.089, "c": 7.43}, "sites": [["Na", "2d", "1/3", "2/3", 0.19], ["Tl", "1a", 0, 0, 0], ["Tl", "2d", "1/3", "2/3", 0.7484], ["Rh", "1b", 0, 0, 0.5], ["F", "3e", 0.5, 0, 0], ["F", "6i", 0.1483, 0.8517, 0.3489]], "relaxed_in": "r²SCAN", "starting_structure": "a calculated one from the Alexandria database"}, "ground_state": {"method": "r²SCAN", "program": "dft", "energy_above_hull_meV_per_atom": 62}, "notes_on_the_results": {"notes": ["By their coarse meshes of k-points, the list's energies can be several meV off.", "Spins are opposed in 2/3 of the Rh–Rh pairs at 6.09 Å and in all at 7.43 Å. The spins form alternating (011) layers, 4.3 Å apart. With its spins parallel, the net moment is 1.00 μB per formula unit, which counts the spin outside the spheres too.", "This is the lowest state found from seven collinear starts. The list's distances and energies, per Rh, are from rougher runs with fewer k-points, on the structure to which parallel spins first relaxed. With the two compared states relaxed and with the full k-points, this state lies 3.7 meV per Rh below parallel spins. The list leaves out the state without moments, which lies at +69.", "Parallel spins gain 15.8 meV per Rh on leaving the crystal's symmetry, under which the electrons share a degenerate level's orbitals equally. That comes from filling some of those orbitals rather than others, together with the distortion, and mostly from the filling if the atoms hardly move. The comparison of the orders allows for it.", "In its magnetic order, a distortion strains the crystal by up to 0.3% and shifts atoms by up to 0.08 Å, which is averaged out in the structure that is given. Before that averaging, Rh has 6 F (4 at 1.91 and 2 at 1.95 Å).", "The ground state's band edges weren't searched for again with spin–orbit coupling, so its gap with that may be too wide.", "Without a U, the gap in r²SCAN of a compound with moments on an open d shell can be several times too narrow."]}}